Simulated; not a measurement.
{"formula": "ScI3", "space_group": "R-3", "property": "point defect", "of": {"defect": "interstitial Sc"}, "method": {"name": "HSE06 supercell at one k-point, with the atoms held where r²SCAN+rVV10 left them after a search in PBEsol, and corrected for its size", "program": "VASP 6.6.1, with our DFT code for the band gap and the permittivities, and pydefect 0.10.1 for the correction"}, "notes": ["Charges from +3 to −3 were calculated, in a supercell of 48 atoms whose images lie 12.9 Å apart. There, at one mean-value k-point, away from Γ, VASP relaxed 23 defect structures with PBEsol, and then, with r²SCAN+rVV10, the best at each charge that the defect held. A relaxation stops, often at its first step in the second functional, once it is predicted to gain under 4 meV more in the first or 8 meV in the second, and that gain is counted. One that runs out of steps may have up to 50 meV left. The size correction (after Kumagai and Oba) uses a static permittivity of 5.0 to 10.1 by axis.", "Where Sc has a partly filled d or f shell, its levels are less sure, since its structures and spins come from semilocal functionals, and a hybrid too can misplace such a shell.", "Each charge's spin was chosen at a k-point that splits degenerate levels, and in PBEsol unless another came close there, so a higher one may be the true one. Only the nearest neighbours are listed, so longer bonds may be left out.", "The remaining notes are on the crystal's structure and ground state.", "The gap of a halide in r²SCAN+rVV10 is typically 25 to 35% too narrow, by our tests.", "With spin–orbit coupling a gap in r²SCAN+rVV10 is usually too narrow, so it needn't be nearer the real one than the gap without."], "caution": "Some of these results are doubtful; see the notes after them.", "structure": {"cell": {"a": 7.173, "c": 20.402}, "sites": [["Sc", "6c", 0, 0, 0.1664], ["I", "18f", 0.0007, 0.3459, 0.4182]], "relaxed_in": "r²SCAN+rVV10", "starting_structure": "a calculated one from the Materials Cloud three-dimensional crystals database, as copied in the data set Massive Atomic Diversity"}, "values": {"host_band_gap_eV": 3.04, "stable_charges": [3, 2, 1, 0], "further_charges_may_be_stable": true, "transition_levels": [{"charges": "+3/+2", "above_valence_band_eV": 1.33, "below_conduction_band_eV": 1.72}, {"charges": "+2/+1", "above_valence_band_eV": 2.35, "below_conduction_band_eV": 0.69}, {"charges": "+1/0", "above_valence_band_eV": 2.61, "below_conduction_band_eV": 0.44}]}, "ground_state": {"method": "r²SCAN+rVV10", "program": "our DFT code", "energy_above_hull_meV_per_atom": 0, "magnetic_order": "none"}, "notes_on_the_results": {"notes": ["VASP then ran HSE06 on five of the defect's structures and on the perfect cell, with the atoms held. Those are the states that were stable in r²SCAN or might become so, with any other spin that lay lowest in PBEsol but that neither of the two could hold, and the hybrid hasn't tested any other charge. The valence-band top is the perfect cell's highest level, moved by r²SCAN's step from its k-point to the true top, and the gap of 3.0 eV is HSE06's by our DFT code. These values leave out spin–orbit coupling, which narrows the ground state's gap by 0.35 eV.", "The study in r²SCAN has these doubts. At a charge of −1, but for the move of the conduction-band bottom to HSE06's, electrons are bound hardly more deeply than in the perfect crystal, if at all, and may lie on the host. So that charge isn't counted. Whether a charge more negative than 0 is stable isn't known, since that turns on an energy that this method can't give. The hybrid ran only on its structures, so a level beside a charge of −1 isn't settled here either.", "As the Fermi level rises through the gap, the defect's charge goes from +3 to +2, then +1, then 0. (+3/+2) lies 1.33 eV above the valence-band top and 1.72 eV below the conduction-band bottom. (+2/+1) lies 2.35 eV above the valence-band top and 0.69 eV below the conduction-band bottom. (+1/0) lies 2.61 eV above the valence-band top and 0.44 eV below the conduction-band bottom. No negative state was found to be stable in the gap (though the crossing (0/−1) lies only 0.33 eV inside the conduction band).", "Counting from the valence-band top, the study from r²SCAN+rVV10's energies, in the same gap, has (+3/+2) at 1.40 eV; (+2/+1) at 1.97 eV; (+1/0) at 2.31 eV; (0/−1) at 3.02 eV. Not all of that study's levels are settled.", "At a charge of +3, it has 6 I at 2.93 Å. At a charge of +2, with one unpaired electron and 85% of the atoms' spin on one Sc, it has 6 I at 2.97 Å. At a charge of +1, with two unpaired electrons and 45% of the atoms' spin on one Sc, it has 6 I at 2.98 Å. At a charge of 0, with three unpaired electrons, it has 6 I at 2.98 Å.", "HSE06 often makes so wide a gap too narrow, by a few tenths of an eV or, in the widest, by over 2 eV, so levels may lie further from one edge or both than is given, and one just inside the true gap may be missed."], "on_the_method": {"known_error": "This sort of defect wasn't checked systematically, but donors' levels deeper than 0.1 eV were 0.3 eV from measured ones on average, and anion vacancies' 0.5 eV."}}, "run_times": {"this_property": ["Our DFT code, r²SCAN single point, 2 runs (8 atoms): 8 s (50 k-points) and 11 s (162 k-points) on 4 vCPUs (AMD EPYC).", "Our DFT code, r²SCAN single point with band energies, 3 runs (8 atoms, 50 k-points): from 12 s (bands at 19 k-points) to 16 s (bands at 41 k-points) on 4 vCPUs (AMD EPYC), summing to 41 s.", "Our DFT code, HSE06 single point with band energies (8 atoms, 50 k-points, bands at 3 k-points): 2.4 min on 16 vCPUs (Intel Xeon).", "Our DFT code, r²SCAN single point with band energies (8 atoms, 4×4×4 k-mesh, bands at 4 k-points): 8 s on 4 vCPUs (Intel Xeon).", "Our DFT code, r²SCAN DFPT Γ-point phonons, permittivity and Born charges with their ground state (8 atoms, 4×4×4 k-mesh, further k-points of its own for the field's response): 45 s on 16 vCPUs (Intel Xeon).", "pydefect, finite-size charge corrections, 32 runs: 1 to 4 s each on 4 vCPUs, summing to 85 s.", "Its runs, timed or not, include those on the perfect crystal, and the semilocal search for the defect's structures."]}}